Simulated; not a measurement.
{"film": "hydrogenated amorphous silicon, with 10% H", "gas": "CH₄", "method": "Plane-wave PAW DFT in VASP 6.6.1, at Γ, in fixed periodic cells with one neutral molecule or atom of the gas. The learned potential PET-MAD-S 1.6, with D3, proposed the sites and paths, and chose the optimiser's steps. Any structure here was then relaxed on r²SCAN+rVV10's own forces, with a cutoff of 400 eV and VASP's standard PAW datasets for most non-metals. Those settings also gave the vibrations, and leave multiple bonds such as N₂'s about 1% too long. Energies are single points at those structures, with more accurate datasets and a cutoff of 600 eV, in r²SCAN+rVV10, rev-vdW-DF2, PBE0-D3(BJ) and r²SCAN. The last lacks long-range dispersion, and any of them may prefer another site or path than the first's. Spin is assumed to be absent. Energies have no zero-point or thermal term, unless they say so.", "cells": "The film is modelled by 6 periodic cells, with no surface, which were chosen from 20 for a low energy, a wide gap and few dangling bonds. First learned NEP potentials quenched them from the melt at a median of about 20 K/ps and a chosen density, with springs against gas molecules, and the learned PET-MAD-S 1.6 annealed those. r²SCAN, in an earlier build of our DFT code, then aged each by keeping whichever of over 100 local disturbances lowered it, and r²SCAN+rVV10 relaxed it to zero stress. This case tried 5 of them, with their atoms relaxed again in VASP.", "check_against_measurements": "This case has no verdict of its own. r²SCAN+rVV10's medians, with zero-point energy, were compared with measurements by marks that were set beforehand. For He, Ne, H₂, O₂, Ar and N₂ in plain, melt-quenched amorphous SiO₂ they're 0.07 eV from silica glass's heats of solution on average, and five bind too strongly. That passes the mark of 0.1 eV, but is 64% of their mean size, so it shows little more than that they're small. SiO₂ of ordinary density that was built by bond switching does the same.", "known_errors": "These are in r²SCAN+rVV10, with percentages of the values' mean size. A case's cells scatter by 0.12 eV (33%) on average, as a standard deviation, so a median of five is itself rough. In cells of 22 films, nearly all of light elements, eight k-points, relaxing at the final settings, or single points in a second code (our DFT code) each moved the value by at most 0.006 eV (under 2%) on average, as did eight copies of the cell with one molecule, in the learned potential. A harder search from another seed found a site more than 0.05 eV lower in 1 of 30 cells, by 0.38 eV (57% of that one).", "film_alone": {"atoms_in_a_cell": {"H": 12, "Si": 108}, "density_g_per_cm3": 2.16, "median_gap_at_Γ_eV": {"r²SCAN+rVV10": 1.17, "rev-vdW-DF2": 1.01, "PBE0-D3(BJ)": 2.23, "r²SCAN": 1.18}}, "definitions": "A cell's energy of solution is that of moving one molecule or atom from the vacuum to the lowest site found in that cell, and is negative where it binds. The gas has to stay whole, with no new covalent bond, though it may bind to a metal's ion, and H₂O, NH₃, HF and H₂ to any cation. The potential relaxed it from dozens of starts in each cell, and r²SCAN+rVV10 from the lowest few of those. A real film also has rare sites that cells so small lack, which could hold the first of a gas more tightly. The gas's vibrations are harmonic, with the film held. One whose force constant is negative or under 0.05 eV/Å² is listed as soft, and is raised to that wherever it's used. The film's strain energy is that of its atoms as they stand, with the gas taken away, minus the relaxed film's. Two of the film's atoms count as bonded up to 0.33 Å beyond their covalent radii's sum, but not a metal to a metal, Si or Ge, nor two cations that only share an edge. A bond is listed as broken or made only if their distance also changes by more than 0.5 Å.", "cells_with_a_value": 5, "free_gas_in_r²SCAN+rVV10": {"bonds_Å": [1.09, 1.09, 1.09, 1.09], "wavenumbers_per_cm": [1320, 1320, 1320, 1560, 1560, 3020, 3140, 3140, 3150]}, "median_energy_of_solution_eV": {"r²SCAN+rVV10": 0.05, "rev-vdW-DF2": 0.07, "PBE0-D3(BJ)": -0.06, "r²SCAN": 0.33}, "methods_with_dispersion_agree": {"on_the_sign": false, "spread_eV": 0.13}, "r²SCAN+rVV10's_median_with_the_gas's_zero-point_energy_eV": 0.12, "by_cell": {"cell 1": {"energy_above_the_free_gas_eV": {"r²SCAN+rVV10": 0.05, "rev-vdW-DF2": 0.07, "PBE0-D3(BJ)": -0.06, "r²SCAN": 0.33}, "r²SCAN+rVV10": {"zero-point_energy_above_the_free_gas's_eV": 0.07, "gas's_wavenumbers_per_cm": [110, 160, 200, 230, 300, 360, 1290, 1300, 1310, 1510, 1520, 2990, 3100, 3120, 3130], "gas's_bonds_Å": [1.09, 1.091, 1.092, 1.094], "nearest_contacts_Å": "H···H 2.07, H···H 2.24, H···H 2.40, H···H 2.42, H···H 2.46, H···Si 2.78", "gas's_Bader_charge": -0.04, "from_its_centre_to_the_untouched_film's_nearest_atom_Å": 2.25, "film's_largest_move_Å": "H 0.15", "film's_strain_energy_eV": 0.08, "film's_bonds_changed": "none", "gas's_atoms_from_its_centre_Å": "C 0.00 0.00 0.00; H -0.32 0.97 -0.38; H 0.02 0.03 1.09; H 1.00 -0.22 -0.38; H -0.70 -0.77 -0.32", "film's_atoms_within_4_Å_of_that_centre": "H 0.01 -0.15 -2.39; H -2.30 0.33 -1.02; H -2.42 -0.26 1.36; H -0.53 -2.23 1.74; H 1.45 -2.58 -0.52; Si 2.21 1.62 1.71; H 2.67 1.25 -2.09; Si 3.22 -0.43 1.60; Si -0.80 0.19 -3.59; Si 0.03 -2.05 3.12; H 2.19 -1.06 -3.05; Si -3.77 0.56 -0.92; Si -2.77 -0.06 2.80; H -1.30 -3.29 -1.78; Si 0.71 1.78 3.51"}}, "cell 2": {"energy_above_the_free_gas_eV": {"r²SCAN+rVV10": 0.73, "rev-vdW-DF2": 0.67, "PBE0-D3(BJ)": 0.47, "r²SCAN": 1.03}, "r²SCAN+rVV10": {"zero-point_energy_above_the_free_gas's_eV": 0.09, "gas's_wavenumbers_per_cm": [150, 210, 270, 290, 340, 410, 1280, 1280, 1300, 1490, 1500, 2990, 3110, 3130, 3150], "gas's_bonds_Å": [1.087, 1.089, 1.089, 1.09], "nearest_contacts_Å": "H···Si 2.41, H···Si 2.62, H···Si 2.68, H···Si 2.71, H···Si 2.73, H···Si 2.76", "gas's_Bader_charge": -0.09, "from_its_centre_to_the_untouched_film's_nearest_atom_Å": 2.86, "film's_largest_move_Å": "Si 0.16", "film's_strain_energy_eV": 0.15, "film's_bonds_changed": "none", "gas's_atoms_from_its_centre_Å": "C 0.00 0.00 0.00; H -0.93 -0.55 -0.15; H 0.65 -0.53 0.69; H -0.23 0.97 0.44; H 0.51 0.13 -0.96", "film's_atoms_within_4_Å_of_that_centre": "Si 0.21 -3.01 -0.06; Si -1.23 2.72 -0.88; Si 2.82 1.53 -0.03; Si -0.94 -2.43 1.92; Si 1.13 2.97 -0.84; Si -2.37 0.98 -2.10; Si 2.35 0.93 2.20; Si -2.51 -0.63 2.24; Si 2.54 -2.45 -0.19; Si 0.44 2.26 2.84; Si -3.20 -1.20 -1.40; Si -1.91 1.65 2.73; Si -1.59 -2.97 -1.65; Si 3.60 -0.49 -1.11; Si -0.61 1.02 -3.74"}}, "cell 3": {"energy_above_the_free_gas_eV": {"r²SCAN+rVV10": -0.31, "rev-vdW-DF2": -0.32, "PBE0-D3(BJ)": -0.37, "r²SCAN": -0.02}, "r²SCAN+rVV10": {"zero-point_energy_above_the_free_gas's_eV": 0.04, "gas's_wavenumbers_per_cm": [90, 130, 150, 170, 200, 270, 1290, 1300, 1300, 1520, 1520, 2980, 3090, 3100, 3120], "gas's_bonds_Å": [1.092, 1.093, 1.094, 1.095], "nearest_contacts_Å": "H···H 2.21, H···H 2.42, H···H 2.47, H···H 2.56, H···H 2.74, H···H 2.77", "gas's_Bader_charge": -0.04, "from_its_centre_to_the_untouched_film's_nearest_atom_Å": 2.53, "film's_largest_move_Å": "H 0.09", "film's_strain_energy_eV": 0.02, "film's_bonds_changed": "none", "gas's_atoms_from_its_centre_Å": "C 0.00 0.00 0.00; H 0.26 1.06 -0.03; H 0.13 -0.37 1.02; H 0.65 -0.56 -0.68; H -1.04 -0.13 -0.31", "film's_atoms_within_4_Å_of_that_centre": "H -0.62 -2.43 0.67; H -1.99 0.65 1.78; H -0.39 -1.55 -2.80; H 1.50 -2.23 1.88; H -2.93 -1.10 1.48; Si 2.74 1.41 -1.72; H -2.17 -2.16 -1.76; Si 0.44 2.39 2.79; Si -1.87 1.71 2.82; H -3.73 0.65 0.23; Si 0.96 2.46 -2.78; Si 2.91 -2.14 1.39; Si -1.35 2.94 -2.16; Si -0.69 -0.56 -3.86; Si -0.93 -3.86 0.39"}}, "cell 4": {"energy_above_the_free_gas_eV": {"r²SCAN+rVV10": 0.23, "rev-vdW-DF2": 0.24, "PBE0-D3(BJ)": 0.08, "r²SCAN": 0.51}, "r²SCAN+rVV10": {"zero-point_energy_above_the_free_gas's_eV": 0.07, "gas's_wavenumbers_per_cm": ["soft", 160, 190, 240, 280, 380, 1290, 1300, 1300, 1510, 1520, 3000, 3120, 3140, 3140], "gas's_bonds_Å": [1.088, 1.09, 1.091, 1.092], "nearest_contacts_Å": "H···H 2.06, H···H 2.13, H···H 2.26, H···H 2.38, H···Si 2.60, H···H 2.66", "gas's_Bader_charge": -0.05, "from_its_centre_to_the_untouched_film's_nearest_atom_Å": 2.09, "film's_largest_move_Å": "H 0.32", "film's_strain_energy_eV": 0.12, "film's_bonds_changed": "none", "gas's_atoms_from_its_centre_Å": "C 0.00 0.00 0.00; H -0.63 0.78 -0.43; H -0.08 0.04 1.08; H 1.04 0.15 -0.29; H -0.34 -0.97 -0.35", "film's_atoms_within_4_Å_of_that_centre": "H 0.60 0.81 -2.19; H -2.14 -1.45 1.13; H 2.57 -0.56 1.22; H -2.28 0.63 -1.77; Si -1.97 -1.00 2.55; Si -0.28 2.63 2.17; Si 0.82 -0.13 -3.32; Si 0.52 3.42 -0.04; Si 2.19 -0.45 2.66; Si 0.23 -1.57 3.24; H 3.14 1.73 -0.72; Si 0.66 -2.43 -2.69; Si 0.98 -3.57 -0.44; Si -2.14 1.26 2.98; H -2.42 -3.02 -0.77"}}, "cell 5": {"energy_above_the_free_gas_eV": {"r²SCAN+rVV10": -0.16, "rev-vdW-DF2": -0.17, "PBE0-D3(BJ)": -0.25, "r²SCAN": 0.12}, "r²SCAN+rVV10": {"zero-point_energy_above_the_free_gas's_eV": 0.05, "gas's_wavenumbers_per_cm": ["soft", 130, 180, 180, 210, 240, 1290, 1300, 1300, 1520, 1520, 2990, 3110, 3130, 3130], "gas's_bonds_Å": [1.091, 1.092, 1.092, 1.093], "nearest_contacts_Å": "H···H 2.25, H···H 2.26, H···H 2.29, H···H 2.44, H···H 2.53, H···H 2.54", "gas's_Bader_charge": -0.03, "from_its_centre_to_the_untouched_film's_nearest_atom_Å": 2.51, "film's_largest_move_Å": "H 0.23", "film's_strain_energy_eV": 0.05, "film's_bonds_changed": "none", "gas's_atoms_from_its_centre_Å": "C 0.00 0.00 0.00; H -1.03 0.36 0.08; H 0.53 0.18 0.94; H 0.51 0.53 -0.81; H 0.00 -1.07 -0.22", "film's_atoms_within_4_Å_of_that_centre": "H -2.20 -1.54 -0.16; H 2.65 0.53 0.27; H 0.25 2.66 0.55; H 0.30 -2.14 1.77; H 2.75 -1.21 0.90; H -0.21 1.65 2.74; H -1.99 -1.16 2.65; H -2.68 2.13 0.87; Si 0.27 3.73 -0.48; Si 3.36 1.77 -0.16; Si 0.78 -1.78 -3.29; Si -3.43 -1.45 -0.99; Si -0.71 1.84 -3.38; H 0.28 -0.03 3.93"}}}, "run_times": ["r²SCAN+rVV10 relaxation and vibrations of the free gas, in VASP (5 atoms): 632 s on 16 vCPUs (Intel Xeon).", "single points in r²SCAN+rVV10, then rev-vdW-DF2, then r²SCAN, then PBE0-D3(BJ), in VASP, 16 runs (5 to 125 atoms): 166 to 3,541 s each on 16 vCPUs (AMD EPYC, Intel Xeon).", "r²SCAN+rVV10 relaxation of the film alone, in VASP, 10 runs (120 atoms): 241 to 1,878 s each on 16 vCPUs (AMD EPYC, Intel Xeon).", "the search for sites and paths with the learned potential PET-MAD-S 1.6, 5 runs (125 atoms): 1,705 to 10,389 s each on 16 vCPUs (AMD EPYC, Intel Xeon).", "r²SCAN+rVV10 relaxation of the gas at a site, in VASP, 12 runs (125 atoms): 218 to 2,319 s each on 16 vCPUs (AMD EPYC, Intel Xeon).", "r²SCAN+rVV10 search for the saddle at a top, in VASP, 39 runs (125 atoms): 547 to 11,073 s each on 16 vCPUs (AMD EPYC, Intel Xeon).", "r²SCAN+rVV10 relaxations from both sides of the highest top, in VASP, 5 runs (125 atoms): 2,917 to 4,467 s each on 16 vCPUs (AMD EPYC).", "single points in r²SCAN+rVV10, in VASP, 10 runs (120 atoms): 284 to 702 s each on 16 vCPUs (AMD EPYC, Intel Xeon).", "r²SCAN+rVV10 vibrations of the gas in the held film, in VASP, 10 runs (125 atoms): 1,687 to 4,006 s each on 16 vCPUs (AMD EPYC, Intel Xeon)."]}